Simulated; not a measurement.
{"formula": "CuBSeS", "space_group": "Cc", "property": "point defect", "of": {"defect": "Se on B's site"}, "method": {"name": "HSE06 supercell at one k-point, with the atoms held where r²SCAN left them after a search in PBEsol, and corrected for its size", "program": "VASP 6.6.1, with our DFT code for the band gap and the permittivities, and pydefect 0.10.1 for the correction"}, "notes": ["Charges from +3 to −3 were calculated, in a supercell of 64 atoms whose images lie 10.3 Å apart. There, at one mean-value k-point, away from Γ, VASP relaxed 26 defect structures with PBEsol, and then, with r²SCAN, the best at each charge that the defect held. A relaxation stops, often at its first step in the second functional, once it is predicted to gain under 4 meV more in the first or 8 meV in the second, and that gain is counted. One that runs out of steps may have up to 50 meV left. The size correction (after Kumagai and Oba) uses a static permittivity of 9.3 to 9.8 by axis.", "Only the nearest neighbours are listed, so longer bonds may be left out.", "The remaining notes are on the crystal's structure and ground state.", "r²SCAN puts Cu's and Ag's filled d levels too high, so such a compound's gap is typically 0.6 to 1.1 eV too narrow, and can close."], "caution": "Some of these results are doubtful; see the notes after them.", "values": {"host_band_gap_eV": 2.37, "stable_charges": [1, 0, -1, -2, -3], "transition_levels": [{"charges": "+1/0", "above_valence_band_eV": 0.37, "below_conduction_band_eV": 2.0}, {"charges": "0/-1", "above_valence_band_eV": 0.83, "below_conduction_band_eV": 1.54}, {"charges": "-1/-2", "above_valence_band_eV": 1.96, "below_conduction_band_eV": 0.41}, {"charges": "-2/-3", "above_valence_band_eV": 2.32, "below_conduction_band_eV": 0.06}]}, "structure": {"cell": {"a": 7.272, "b": 7.272, "c": 5.846, "beta": 127.08}, "sites": [["Cu", "4a", 0, 0.137, 0], ["B", "4a", 0.0228, 0.385, 0.5011], ["Se", "4a", 0.165, 0.1479, 0.7502], ["S", "4a", 0.1161, 0.4019, 0.2516]], "relaxed_in": "r²SCAN", "starting_structure": "a calculated one from the Open Quantum Materials Database"}, "ground_state": {"method": "r²SCAN", "program": "our DFT code", "energy_above_hull_meV_per_atom": 35, "magnetic_order": "none"}, "notes_on_the_results": {"notes": ["VASP then ran HSE06 on five of the defect's structures and on the perfect cell, with the atoms held. Those are the states that were stable in r²SCAN or might become so, and the hybrid hasn't tested any other charge. The valence-band top is the perfect cell's highest level, moved by r²SCAN's step from its k-point to the true top, and the gap of 2.4 eV is HSE06's by our DFT code.", "As the Fermi level rises through the gap, the defect's charge goes from +1 to 0, then −1, then −2, then −3. (+1/0) lies 0.37 eV above the valence-band top and 2.00 eV below the conduction-band bottom. (0/−1) lies 0.83 eV above the valence-band top and 1.54 eV below the conduction-band bottom. (−1/−2) lies 1.96 eV above the valence-band top and 0.41 eV below the conduction-band bottom. (−2/−3) lies 2.32 eV above the valence-band top and 0.06 eV below the conduction-band bottom.", "Counting from the valence-band top, the study from r²SCAN's energies, in the same gap, has (+1/0) at 0.65 eV; (0/−1) at 1.10 eV; (−1/−2) at 1.92 eV.", "At a charge of +1, it has 2 S at 2.32 to 2.34 Å and 2 Se at 2.52 to 2.71 Å, where B had 2 S at 1.95 Å and 2 Se at 2.09 Å, and lies 0.6 Å off the site. At a charge of 0, with one unpaired electron and 56% of the atoms' spin on two Se, it has 2 S at 2.33 Å and 2 Se at 2.50 to 2.89 Å, where B had 2 S at 1.95 Å and 2 Se at 2.09 Å, and lies 0.7 Å off the site. At a charge of −1, it has 2 S at 2.32 to 2.38 Å and 1 Se at 2.44 Å, where B had 2 S at 1.95 Å and 2 Se at 2.09 Å (of which 1 Se is now 3.01 Å away), and lies 0.9 Å off the site, and 2 S atoms have moved 0.7 to 0.8 Å away from the defect's site. At a charge of −2, with one unpaired electron and 61% of the atoms' spin on two Se, it has 2 S at 2.22 to 2.47 Å, 2 Cu at 2.61 to 2.67 Å and 1 Se at 2.85 Å, where B had 2 S at 1.95 Å and 2 Se at 2.09 Å (of which 1 Se is now 3.01 Å away), and lies 1.1 Å off the site, and one S atom has moved 1.0 Å away from the defect's site. At a charge of −3, it has 2 S at 2.19 to 2.54 Å and 2 Cu at 2.48 Å, where B had 2 S at 1.95 Å and 2 Se at 2.09 Å (of which 2 Se are now 3.00 to 3.05 Å away), and lies 1.3 Å off the site, and one S atom has moved 1.2 Å away from the defect's site, and one S and one Se have formed a bond of 2.64 Å.", "That near the conduction-band bottom, and at so high a charge, (−2/−3) may not lie in the gap at all, given the error of the correction for the cell's size."], "on_the_method": {"known_error": "This sort of defect wasn't checked systematically, but donors' levels deeper than 0.1 eV were 0.3 eV from measured ones on average, and anion vacancies' 0.5 eV."}}, "run_times": {"this_property": ["Our DFT code, r²SCAN single point (8 atoms, 75 k-points): 12 s on 4 vCPUs (AMD EPYC).", "Our DFT code, HSE06 single point with band energies (8 atoms, 75 k-points, bands at 2 k-points): 49 s on 16 vCPUs (AMD EPYC).", "Our DFT code, r²SCAN single point with band energies (8 atoms, 150 k-points, bands at 4 k-points): 15 s on 4 vCPUs (AMD EPYC).", "Our DFT code, r²SCAN DFPT Γ-point phonons, permittivity and Born charges with their ground state (8 atoms, 120 k-points, further k-points of its own for the field's response): 44 s on 16 vCPUs (AMD EPYC).", "pydefect, finite-size charge corrections, 39 runs: 2 to 4 s each on 4 vCPUs, summing to 92 s.", "Its runs, timed or not, include those on the perfect crystal, and the semilocal search for the defect's structures."]}}